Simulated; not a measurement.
{"formula": "LaCr2C2", "space_group": "I4/mmm", "property": "optical response and colour of a metal", "method": {"name": "r²SCAN", "program": "dft", "known_error": "In our tests on 21 metals, its reflectance near 633 nm missed the measured one by 4 percentage points in the median, but by 19 to 28 in copper, TiN and AuAl₂, and in an earlier test by 38 in VN."}, "notes": ["The spectrum is that of independent particles, without local fields or spin–orbit coupling. The free electrons' damping isn't calculated, but taken as 0.1 eV. The transitions between bands are smeared by 0.1 eV, and their lifetimes, which would smooth peaks and dips, are left out.", "A reflectance is a flat surface's at normal incidence, and the colour is that of its mirror reflection in daylight. They and ε are means over polarisations. The film is free-standing and has that mean ε, and the sunlight is AM1.5G. The sphere is far smaller than the wavelength, and a value for a range is a mean over photon energy.", "These are the figures of the magnetic order that is given, and can change much with that order. The plasma energy and colour can be far off if the moments are false. r²SCAN misplaces the f levels of La, so the transitions from or to them are unreliable.", "The lowest plasmon is taken as the first energy at which ε₁ rises through zero with an ε₂ under 2, or under 5 if that zero is sharp. The strongest peak of energy loss can lie far higher. Over 8 eV ε₁ often grazes zero, so the plasmon can be many eV wide, and another zero could have counted. Its energy hasn't been tested against measurement.", "The remaining notes are on the crystal's structure and ground state.", "r²SCAN puts the magnetic metals Cr, Fe and Co too low in energy beside many of their compounds, so one that has been made can seem unstable, most of all where that element is among its competing phases.", "r²SCAN can give a metal moments that are too large, or that the real one lacks, and can choose the wrong order."], "structure": {"cell": {"a": 3.435, "c": 11.188}, "sites": [["La", "2a", 0, 0, 0], ["Cr", "4d", 0, 0.5, 0.25], ["C", "4e", 0, 0, 0.3475]], "relaxed_in": "r²SCAN", "starting_structure": "a calculated one from the Alexandria database"}, "values": {"unscreened_plasma_energy_of_free_electrons_eV": 3.38, "least_unscreened_plasma_energy_over_polarisations_eV": 2.0, "polarisation_of_plasmon_and_onset": "across c", "lowest_plasmon_eV": 12.41, "interband_onset_eV": null, "reflectance_percent": {"450 nm": 38, "550 nm": 48, "633 nm": 58, "650 nm": 58}, "permittivity_at_633_nm": {"ε1": -4.8, "ε2": 19}, "interband_ε2": {"0.5 eV": 32, "0.75 eV": 41, "1 eV": 38, "1.25 eV": 32, "1.5 eV": 27, "2 eV": 17, "3 eV": 9.9, "5 eV": 9.9}, "plasmonic_quality_−ε1/ε2_at_633_nm": 0.26, "colour_CIELAB": {"L*": 75, "a*": 5, "b*": 12, "C*": 13}, "sunlight_absorbed_by_an_opaque_piece_percent": 46, "daylight_through_a_10_nm_film_percent": 33, "width_of_hyperbolic_range_eV": 0.0, "absorption_of_a_small_sphere_in_water_um2_per_um3": {"400 to 700 nm": 19, "700 to 1350 nm": 5.0}, "mean_interband_ε2_from_800_to_2500_nm": 35}, "ground_state": {"method": "r²SCAN", "program": "dft", "energy_above_hull_meV_per_atom": 88, "magnetic_order": "antiferromagnetic"}, "notes_on_the_results": {"notes": ["The free electrons' plasma energy is 3.38 eV (3.9 across c and 2.0 along c). The plasmon is given for light polarised across c, where the crystal conducts best. That polarisation's ε₁ first rises through zero at 0.53 eV, but with an ε₂ of 40 that is too damped to count as a plasmon. The lowest zero that is sharp, or has little loss, is the plasmon at 12.41 eV.", "Up to 8 eV, the mean ε₂ of the transitions between bands has local peaks of 43 at 0.7 eV and 13 at 4.0 eV. For light polarised across c, the ε₂ of the transitions between bands is already over 1 at 0.3 eV, the lowest energy that is looked at, so no onset is given. A clear window, in which it stays under 1 just above the plasmon, is looked for only where the plasmon lies under 5 eV.", "At 633 nm, depending on the polarisation, it reflects 59% across c and 56% along c, a contrast of 4 points by the unrounded values.", "The absorption of a small sphere of it in water has no strong, clear peak between 0.5 and 5 eV, but rises to 45 μm² per μm³ by 5 eV. The sphere's plasmon needs ε₁ near −3.5 and a small ε₂.", "From 4.72 eV to 6.76 eV, ε₁ is negative for one polarisation and positive for another, and that is the widest of several such stretches. But to count as hyperbolic it has to be larger in size than ε₂ in both, and no such range is 0.05 eV wide. Within that stretch it comes nearest at 5.60 eV, where ε is −2.5 + 8.3i across c and 3.7 + 12i along c."]}, "run_times": {"this_property": ["r²SCAN single point with independent-particle optics (5 atoms, 1,200 k-points, 300-point k-mesh for the optics, 69 bands, k·p interpolation between the k-points, spin-polarised): 74 s on 4 vCPUs (AMD EPYC)."]}}